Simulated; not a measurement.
{"formula": "B", "space_group": "Pnnm", "property": "dielectric response", "method": {"name": "r²SCAN perturbation theory, at 0 K", "program": "dft", "known_error": "In our tests against measurements, in r²SCAN, electronic permittivities of main-group and closed-shell compounds were typically 4% too high (65 crystals), and static ones under 20 were 4% off (85, mostly measured at room temperature)."}, "notes": ["The indices and the reflectance, at normal incidence, hold well below the gap and above the vibrations, and the polarisability is by Clausius and Mossotti's relation. A single permittivity is a mean over directions, and the single index and the reflectance follow from the mean electronic permittivity. The principal indices are listed lowest first, and the birefringence is their spread.", "Tensors have x along a and y in the plane of a and b, and a Born tensor is that of the atom at its site's listed position, with a row for each direction of the field. An element's sites are numbered in the structure's order.", "The listed frequencies are harmonic, at Γ and transverse, with each degenerate set given once. Stability away from Γ wasn't calculated.", "The remaining notes are on the crystal's structure and ground state.", "A real form can lie above another if it is made at high pressure or temperature. DFT can also misrank two forms, as r²SCAN puts rutile above anatase, and hcp Co above bcc.", "The gap in r²SCAN is typically 20 to 30% too narrow, by our tests."], "caution": "The crystal's structure or ground state is in some doubt; see the notes after the results.", "structure": {"cell": {"a": 5.031, "b": 5.6, "c": 6.935}, "sites": [["B", "4g", 0.1479, 0.2292, 0], ["B", "4g", 0.3302, 0.9807, 0], ["B", "4g", 0.3357, 0.4924, 0], ["B", "8h", 0.1531, 0.4072, 0.2081], ["B", "8h", 0.1606, 0.7192, 0.1253]], "relaxed_in": "r²SCAN", "starting_structure": "a calculated one from the Materials Project"}, "values": {"static_permittivity": 13.5, "electronic_permittivity": 11.2, "ionic_permittivity": 2.29, "refractive_index": 3.35, "principal_refractive_indices": [2.975, 3.156, 3.848], "birefringence": 0.873, "reflectance_below_the_gap": 0.292, "electronic_polarisability_Å3_per_formula_unit": 1.29, "static_permittivity_tensor": [[9.06, 0, 0], [0, 10.7, 0], [0, 0, 20.7]], "electronic_permittivity_tensor": [[8.85, 0, 0], [0, 9.96, 0], [0, 0, 14.8]], "born_charges_e": [{"site": "B1", "mean": -0.43, "tensor": [[-0.29, -0.38, 0], [-0.34, -0.1, 0], [0, 0, -0.89]]}, {"site": "B2", "mean": 1.19, "tensor": [[0.37, 0.59, 0], [0.92, 0.98, 0], [0, 0, 2.23]]}, {"site": "B3", "mean": -0.17, "tensor": [[0.09, 0.06, 0], [0.03, -0.23, 0], [0, 0, -0.38]]}, {"site": "B4", "mean": 0.06, "tensor": [[0.14, -0.04, 0.18], [0.06, 0, -0.13], [0.71, -0.81, 0.05]]}, {"site": "B5", "mean": -0.36, "tensor": [[-0.22, -0.11, 0.27], [-0.14, -0.33, 0.47], [0.12, 0.31, -0.53]]}], "infrared_active_frequencies_cm-1": [309, 311, 316, 474, 476, 478, 563, 590, 601, 604, 624, 633, 635, 674, 717, 760, 763, 784, 786, 798, 832, 860, 868, 877, 879, 927, 930, 946, 1095, 1102], "permittivity_that_each_adds": [1.75, 0.05, 0.01, 0.01, 0.04, 0.09, 0.02, 0.03, 0.02, 0.0, 0.01, 0.0, 0.01, 0.0, 0.0, 0.0, 0.07, 0.03, 0.01, 0.05, 0.0, 0.01, 0.0, 0.01, 0.05, 0.0, 0.0, 0.0, 0.0, 0.0], "other_optical_frequencies_cm-1": [234, 304, 348, 394, 400, 426, 460, 472, 487, 529, 540, 550, 558, 561, 574, 578, 603, 614, 643, 671, 698, 699, 701, 707, 714, 725, 747, 756, 759, 763, 777, 784, 787, 792, 799, 809, 840, 870, 874, 889, 896, 900, 917, 935, 938, 942, 950, 1130, 1131, 1179, 1183], "highest_polar_longitudinal_frequency_cm-1": 1103}, "measured": ["Measured on B (R-3m): electronic permittivity 6.5 (Kramers-Kronig analysis of EELS loss function).", "Measured on B (beta-rhombohedral, R-3m): electronic permittivity 8.4 (polycrystal, short-wavelength side of the 21 um absorption band).", "Measured on B (R-3m): highest zone-centre phonon 1185 cm⁻¹ (single crystal, Raman).", "Measured on B (phase not stated): refractive index 3.4.", "Measured on B (β-rhombohedral, R-3m): static permittivity 10.6 (DC).", "Measured on B (phase not stated): static permittivity 12 (at radio frequencies, approximate).", "Measured on B (β-rhombohedral, R-3m): static permittivity 11.55 (DC)."], "ground_state": {"method": "r²SCAN", "program": "dft", "energy_above_hull_meV_per_atom": 29, "magnetic_order": "none"}, "notes_on_the_results": {"notes": ["Of the 2.29 that the ions add to the mean permittivity, 1.75 comes from the vibration at 309 cm⁻¹ (kinetic energy 100% B). The polar vibrations' mean frequency, weighted by what each adds and taken over inverse squares, is 336 cm⁻¹.", "The structure's symmetry forbids piezoelectricity.", "The remaining notes are on the crystal's structure and ground state.", "Another structure of this formula, a measured one (COD 9017847) in space group R-3m, lies 29 meV per atom below the crystal."]}, "run_times": {"this_property": ["r²SCAN DFPT Γ-point phonons, permittivity and Born charges with their ground state (28 atoms, 72 k-points, 288-point k-mesh for the field's response in a reduced basis): 1.9 min on 16 vCPUs (AMD EPYC)."]}}